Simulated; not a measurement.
{"formula": "Cs2BeTiS4", "space_group": "Fddd", "property": "effective masses", "method": {"name": "r²SCAN+rVV10 without spin–orbit coupling or phonons, as the bare bands' conductivity masses, averaged over each edge's carriers at 300 K", "program": "The DFT code and BoltzTraP2 26.3.1", "known_error": "In our tests against HSE06 with spin–orbit coupling, r²SCAN's mean masses were 8% off for the electrons of 12 semiconductors and 13% off for the holes of nine, which were mostly too light."}, "notes": ["A carrier's mass is the harmonic mean over directions.", "The distance to the next band is the least at one k-point, among the states within 0.1 eV of the edge.", "The remaining notes are on the crystal's structure and ground state.", "The gap in r²SCAN+rVV10 is typically 20 to 30% too narrow, by our tests."], "values": {"electron_mass_mₑ": 1.7, "electron_masses_by_direction_mₑ": {"along a": 0.85, "along b": 3.4, "along c": 3.7}, "electron_density_of_states_mass_mₑ": 2.0, "effective_density_of_conduction_states_at_300_K_per_cm3": 6.9e+19, "conduction_bottom_at": "Γ", "distance_to_the_next_conduction_band_eV": 0.0, "hole_mass_mₑ": 1.5, "hole_masses_by_direction_mₑ": {"along a": 0.7, "along b": 1.9, "along c": 36}, "hole_density_of_states_mass_mₑ": 2.5, "effective_density_of_valence_states_at_300_K_per_cm3": 1e+20, "valence_top_at": "Γ", "distance_to_the_next_valence_band_eV": 0.0}, "structure": {"origin_choice": 2, "cell": {"a": 5.495, "b": 13.768, "c": 24.595}, "sites": [["Cs", "16g", 0.125, 0.125, 0.4491], ["Be", "8a", 0.125, 0.125, 0.125], ["Ti", "8b", 0.125, 0.125, 0.625], ["S", "32h", 0.1111, 0.2869, 0.3258]], "relaxed_in": "r²SCAN+rVV10", "starting_structure": "a calculated one from the Alexandria database"}, "ground_state": {"method": "r²SCAN+rVV10", "program": "dft", "energy_above_hull_meV_per_atom": 7, "magnetic_order": "none"}, "run_times": {"this_property": ["r²SCAN+rVV10 single point with band energies, 5 runs (16 atoms, 20 k-points): from 8 s (bands at 40 k-points) to 42 s (bands at 320 k-points) on 16 vCPUs (Intel Xeon), summing to 1.9 min.", "BoltzTraP2, band interpolation and Boltzmann transport (16 atoms, 10 bands, 251 irreducible k-points): 6 s on 4 vCPUs (AMD EPYC).", "Together these used 31 vCPU-minutes."]}}